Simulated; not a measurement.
{"formula": "Ti4NbC4", "space_group": "I4/m", "property": "relaxed structure and formation energy", "method": {"name": "r²SCAN", "program": "dft", "known_error": "On alloys and other crystals with few anions or none in our tests, it missed measured formation enthalpies by 0.05 eV per atom and volumes by 1.5% on average. Its competing phases and elements may have used any of our builds. Put on one zero, their energies agreed within 0.13 meV per atom in nine of ten, but about one magnetic run in fifty ended in another state."}, "notes": ["A learned potential took the relaxation's first steps, and DFT finished it. No distortion of lower symmetry was looked for, except any that an order of spins or orbitals brings, so the crystal may be unstable against one.", "The hull is built from a list of measured and predicted phases of these elements, in the same method. Most of those were relaxed by a learned potential and then loosely by DFT, which in a few left the potential's cell as it was.", "In our tests the cohesive energies of 22 transition metals missed by 0.4 eV per atom on average, and a compound carries its elements' errors in proportion.", "The states at the Fermi level are averaged over about 0.1 eV.", "The formation energy is relative to ω-Ti (lower in r²SCAN than its usual form), bcc Nb and graphite.", "Our list of phases has no other structure of this formula, so none was compared."], "structure": {"cell": {"a": 6.932, "c": 4.303}, "sites": [["Ti", "8h", 0.1848, 0.3889, 0], ["Nb", "2a", 0, 0, 0], ["C", "8h", 0.099, 0.7005, 0]], "relaxed_in": "r²SCAN", "before_relaxation": {"source": "a calculated one from the Alexandria database", "space_group": "I4/m", "cell": {"a": 6.951, "c": 4.314}, "sites": [["Ti", "8h", 0.1853, 0.3893, 0], ["Nb", "2a", 0, 0, 0], ["C", "8h", 0.0996, 0.6996, 0]]}}, "values": {"formation_energy_eV_per_atom": -0.882, "energy_above_hull_meV_per_atom": 41, "cohesive_energy_eV_per_atom": 7.06, "band_gap_eV": 0.0, "states_at_fermi_level_per_eV_per_atom": 0.42, "unenhanced_sommerfeld_coefficient_mJ_per_K2_per_mol_of_atoms": 0.98, "density_g_per_cm3": 5.34, "volume_Å3_per_atom": 11.49, "magnetic_order": "none", "dimensions_of_bonding": 3, "is_polar": false, "nearest_neighbours_Å": {"Ti–C": 2.06, "Nb–C": 2.19}, "neighbours": {"Ti": "5 C (1 at 2.06, 3 at 2.16 and 1 at 2.24 Å), 3 Nb (1 at 2.98 and 2 at 3.16 Å) and 9 Ti at 2.99 to 3.28 Å", "Nb": "4 C at 2.19 Å and 12 Ti (4 at 2.98 and 8 at 3.16 Å)", "C": "5 Ti (1 at 2.06, 3 at 2.16 and 1 at 2.24 Å) and 1 Nb at 2.19 Å"}, "lowest_mixture_of_other_formulas": [{"formula": "Ti6C5", "space_group": "C2/m", "share_of_atoms": 0.815, "formation_energy_eV_per_atom": -0.984, "structure_is_from": "Alexandria"}, {"formula": "Nb6C5", "space_group": "C2/m", "share_of_atoms": 0.102, "formation_energy_eV_per_atom": -0.699, "structure_is_from": "the Materials Project"}, {"formula": "Nb2C", "space_group": "Pnma", "share_of_atoms": 0.083, "formation_energy_eV_per_atom": -0.591, "structure_is_from": "the Materials Project"}], "energy_above_that_mixture_meV_per_atom": 41}, "notes_on_the_results": {"notes": ["Through its 5 C, Ti shares edges with 7 Ti and 1 Nb, and corners with 6 Ti (Ti–C–Ti 96 to 176°) and 3 Nb. Through its 4 C, Nb shares edges with 4 Ti, and corners with 12 Ti.", "The relaxed crystal is itself among the listed phases, one from Alexandria.", "No lower state came from starting with parallel or opposed spins."]}, "run_times": {"relaxation_and_ground_state": ["The learned potential PET-MAD, first guess at the structure, which DFT may not use (9 atoms): 14 s on 4 vCPUs (AMD EPYC).", "r²SCAN single point, 9 runs: from 5 s (9 atoms, 96 k-points, spin-polarised) to 26 s (18 atoms, 160 k-points, spin-polarised, light settings) on 4 vCPUs, summing to 98 s.", "r²SCAN single point (18 atoms, 180 k-points, spin-polarised, light settings): 3 s on one H100 GPU.", "r²SCAN relaxation (9 atoms, 360 k-points, 5 steps): 8 s on 4 vCPUs (AMD EPYC 9R45).", "r²SCAN single point with band energies (9 atoms, 500 k-points, bands at 282 k-points): 15 s on 4 vCPUs (Intel Xeon 6975P-C).", "Together these used 9.0 vCPU-minutes and 3 s of an H100."]}}